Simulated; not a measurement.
{"formula": "Mn2RuIr9", "space_group": "P4/mmm", "property": "electric field gradients and quadrupole couplings", "method": {"name": "r²SCAN", "program": "dft", "known_error": "These runs use the DFT code's usual PAW data, as the ground state did."}, "notes": ["The gradients are for atoms at rest. Vzz is the tensor's principal value of largest size. A coupling is the size of eQVzz/h, for the isotope's tabulated quadrupole moment Q (Stone, IAEA, INDC(NDS)-0833, 2021). A site's number counts its element's sites in the structure's order.", "Spin–orbit coupling is left out, which can move the gradients at and beside Ir. In our tests it moved some heavy elements' by next to nothing, and Bi's in Bi₂Se₃ by over half.", "The gradients are those of the magnetic state, whose order, uneven filling of the orbitals or slight distortion can give a site a gradient or an asymmetry that the structure's symmetry forbids. Where it makes a site's atoms differ, the largest is given. An NQR line leaves out the hyperfine field of that order, which would split it.", "The remaining notes are on the crystal's structure and ground state.", "r²SCAN can give a metal moments that are too large, or that the real one lacks, and can choose the wrong order."], "caution": "Some of these results are doubtful; see the notes after them.", "values": {"sites": {"Mn": {"Vzz_1e21_V_per_m2": -1.02, "asymmetry": 0.0, "isotope": "55Mn", "quadrupole_coupling_size_MHz": 8.12, "highest_NQR_line_MHz": 2.44}, "Ru": {"Vzz_1e21_V_per_m2": null}, "Ir1": {"Vzz_1e21_V_per_m2": -0.4, "asymmetry": 0.0, "Vzz_axis": "along c", "isotope": "191Ir", "quadrupole_coupling_size_MHz": 7.88, "highest_NQR_line_MHz": 3.94}, "Ir2": {"Vzz_1e21_V_per_m2": -3.28, "asymmetry": 0.15, "Vzz_axis": "at right angles to c", "isotope": "191Ir", "quadrupole_coupling_size_MHz": 64.6, "highest_NQR_line_MHz": 32.4}, "Ir3": {"Vzz_1e21_V_per_m2": -6.36, "asymmetry": 0.0, "Vzz_axis": "along c", "isotope": "191Ir", "quadrupole_coupling_size_MHz": 125, "highest_NQR_line_MHz": 62.7}, "Ir4": {"Vzz_1e21_V_per_m2": -2.85, "asymmetry": 0.49, "Vzz_axis": "at right angles to c", "isotope": "191Ir", "quadrupole_coupling_size_MHz": 56.2, "highest_NQR_line_MHz": 29.2}}}, "structure": {"cell": {"a": 3.819, "c": 11.497}, "sites": [["Mn", "2g", 0, 0, 0.3354], ["Ru", "1a", 0, 0, 0], ["Ir", "1c", 0.5, 0.5, 0], ["Ir", "2e", 0, 0.5, 0.5], ["Ir", "2h", 0.5, 0.5, 0.333], ["Ir", "4i", 0, 0.5, 0.165]], "relaxed_in": "r²SCAN", "starting_structure": "a calculated one from the Alexandria database"}, "ground_state": {"method": "r²SCAN", "program": "dft", "energy_above_hull_meV_per_atom": 4, "magnetic_order": "antiferromagnetic"}, "notes_on_the_results": {"notes": ["In 10²¹ V/m², Vzz comes out as −0.32 (asymmetry 0.00) at Ru. That isn't given as a value, since it changes much with the k-points.", "At Ir1, a coarser mesh of k-points changes the gradient by 25%.", "At Ir3, a coarser mesh of k-points changes the gradient by 5%.", "By Löwdin's projections in the DFT code, Ir2's d orbitals hold 7.95 electrons, and dxy + dx²−y² − (dxz + dyz)/2 − dz² is +0.11, with z along the axis of Vzz; Ir3's d orbitals hold 7.93 electrons, and dxy + dx²−y² − (dxz + dyz)/2 − dz² is +0.08, with z along the axis of Vzz; Ir4's d orbitals hold 7.89 electrons, and dxy + dx²−y² − (dxz + dyz)/2 − dz² is +0.05, with z along the axis of Vzz. These counts move charge from anions to cations, so they compare only between sites with like neighbours, and to about 0.03 electron. A positive imbalance makes Vzz more positive, but uneven p orbitals, which aren't counted, often outweigh it.", "The gradient at Ir1, Ir2, Ir3 and Ir4 is less sure than the known error says.", "At Mn, a coarser mesh of k-points may change the gradient by up to a quarter, or by 0.04 × 10²¹ V/m² where it is small."]}, "run_times": {"this_property": ["r²SCAN single point with electric field gradients (12 atoms, 1,152 k-points, spin-polarised): 1.7 min on 16 vCPUs (Intel Xeon).", "r²SCAN single point with electric field gradients on a coarser k-mesh as a check (12 atoms, 486 k-points, spin-polarised): 96 s on 4 vCPUs (Intel Xeon).", "r²SCAN single point (12 atoms, 486 k-points, spin-polarised): 49 s on 16 vCPUs (AMD EPYC).", "Together these used 47 vCPU-minutes."]}}